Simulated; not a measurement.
{"formula": "RbLiAc2O4", "space_group": "Cmcm", "property": "band gap", "method": {"name": "HSE06, without phonons or spin–orbit coupling, but for the values that name the coupling", "program": "dft", "known_error": "In our tests on crystals other than halides to which it gave 4 to 6 eV, HSE06 missed 14 measured band gaps by 0.4 eV on average, nearly always too narrow, and 28 edges of absorption by as much, either way."}, "notes": ["The change that spin–orbit coupling makes to the gap is from HSE06 made self-consistent with it.", "Coordinates of k are in the reciprocal axes of the conventional cell."], "structure": {"cell": {"a": 3.835, "b": 12.821, "c": 12.322}, "sites": [["Rb", "4c", 0, 0.0993, 0.25], ["Li", "4c", 0, 0.8134, 0.25], ["Ac", "8f", 0, 0.3684, 0.0572], ["O", "4a", 0, 0, 0], ["O", "4c", 0, 0.3978, 0.25], ["O", "8f", 0, 0.2482, 0.6056]], "relaxed_in": "r²SCAN", "starting_structure": "a calculated one from the Alexandria database"}, "values": {"band_gap_eV": 4.33, "gap_type": "indirect", "valence_top_at": "zone-boundary point k = (0.5, 0.5, 0)", "conduction_bottom_at": "Γ", "least_direct_gap_eV": 4.48, "least_direct_gap_at": "Γ", "band_gap_with_spin_orbit_eV": 4.09, "least_direct_gap_with_spin_orbit_eV": 4.38}, "ground_state": {"method": "r²SCAN", "program": "dft", "energy_above_hull_meV_per_atom": 30, "band_gap_eV": 3.51, "band_gap_with_spin_orbit_eV": 3.3, "magnetic_order": "none"}, "run_times": {"this_property": ["HSE06 single point with band energies (16 atoms, 24 k-points, bands at 4 k-points): 31 s on 32 vCPUs (Intel Xeon).", "HSE06 single point with band energies (16 atoms, 12 k-points, bands at 1 k-point): 8 s on 16 vCPUs (AMD EPYC).", "HSE06+SOC single point with band energies (16 atoms, 12 k-points, bands at 1 k-point): 8.4 min on 32 vCPUs (Intel Xeon).", "Together these used 4.8 vCPU-hours."]}}